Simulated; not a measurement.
{"formula": "U2OsC2", "space_group": "I4/mmm", "property": "electric field gradients and quadrupole couplings", "method": {"name": "r²SCAN", "program": "dft", "known_error": "These runs use the DFT code's usual PAW data, as the ground state did."}, "notes": ["The gradients are for atoms at rest. Vzz is the tensor's principal value of largest size. A coupling is the size of eQVzz/h, for the isotope's tabulated quadrupole moment Q (Stone, IAEA, INDC(NDS)-0833, 2021).", "Spin–orbit coupling is left out, which can move the gradients at and beside U and Os. In our tests it moved some heavy elements' by next to nothing, and Bi's in Bi₂Se₃ by over half.", "We haven't compared a gradient at Os with measurement, so the known error doesn't cover it.", "The gradients are those of the magnetic state, whose order, uneven filling of the orbitals or slight distortion can give a site a gradient or an asymmetry that the structure's symmetry forbids. Where it makes a site's atoms differ, the largest is given. An NQR line leaves out the hyperfine field of that order, which would split it.", "The remaining notes are on the crystal's structure and ground state.", "A partly filled 5f shell has several states in r²SCAN, and a calculation can end in one that is up to 0.1 eV per atom above the lowest, with another gap and another ranking of the magnetic orders. In our tests, r²SCAN's volumes for metals with moments on uranium ran from 4% too small to 7% too large. In our tests against measurement, r²SCAN bound uranium's carbides too weakly, by 0.05 to 0.3 eV per atom, and most where they have least carbon.", "DFT can miss strong correlation in the 5f bands of uranium, so the real states at the Fermi level may be quite different.", "r²SCAN can give a metal moments that are too large, or that the real one lacks, and can choose the wrong order."], "caution": "Some of these results are doubtful; see the notes after them.", "structure": {"cell": {"a": 3.447, "c": 12.665}, "sites": [["U", "4e", 0, 0, 0.3544], ["Os", "2a", 0, 0, 0], ["C", "4e", 0, 0, 0.17]], "relaxed_in": "r²SCAN", "starting_structure": "a calculated one from the Materials Project"}, "values": {"sites": {"U": {"Vzz_1e21_V_per_m2": null}, "Os": {"Vzz_1e21_V_per_m2": -51.8, "asymmetry": 0.0, "Vzz_axis": "along c (towards a neighbouring C)", "isotope": "189Os", "quadrupole_coupling_size_MHz": 1078, "highest_NQR_line_MHz": 539}, "C": {"Vzz_1e21_V_per_m2": 0.09, "asymmetry": 0.0}}}, "ground_state": {"method": "r²SCAN", "program": "dft", "energy_above_hull_meV_per_atom": 0, "magnetic_order": "antiferromagnetic"}, "notes_on_the_results": {"notes": ["In 10²¹ V/m², Vzz comes out as +12.7 (asymmetry 0.00) at U. That isn't given as a value, since the f shell may be partly filled, and this calculation can't be relied on for which of its orbitals are filled.", "By Löwdin's projections in the DFT code, Os's d orbitals hold 6.78 electrons, and dxy + dx²−y² − (dxz + dyz)/2 − dz² is +0.24, with z along the axis of Vzz. These counts move charge from anions to cations, so they compare only between sites with like neighbours, and to about 0.03 electron. A positive imbalance makes Vzz more positive, but uneven p orbitals, which aren't counted, often outweigh it.", "At C, a coarser mesh of k-points may change the gradient by up to a quarter, or by 0.04 × 10²¹ V/m² where it is small.", "The remaining notes are on the crystal's structure and ground state.", "The ground state's moments on uranium are the spins alone, without the orbital moments that spin–orbit coupling brings. The real moments on uranium, and their order, may be quite different, and in many such metals they vanish.", "Spin–orbit coupling takes the ground state's density of states at the Fermi level from 0.41 to 0.58 per eV per atom. So large a change may come from a sharp peak, and is then unreliable."]}, "run_times": {"this_property": ["r²SCAN single point with electric field gradients (10 atoms, 2,592 k-points, spin-polarised): 1.7 min on 16 vCPUs (Intel Xeon).", "r²SCAN single point with electric field gradients on a coarser k-mesh as a check (10 atoms, 1,296 k-points, spin-polarised): 1.9 min on 4 vCPUs (Intel Xeon).", "r²SCAN single point (10 atoms, 588 k-points, spin-polarised): 1.7 min on 4 vCPUs (AMD EPYC).", "Together these used 42 vCPU-minutes."]}}